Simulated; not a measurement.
{"material": "amorphous SiO₂/largely crystalline HfO₂ with an oxide layer of 75% Al and 25% Pb", "family": "dipole layers between amorphous silica and largely crystalline hafnia", "design": {"dopant": "Pb", "codopant": "Al", "share": 75}, "added_cations_1e14_per_cm2": {"Al": 5.44, "Pb": 1.81}, "method": "Learned potentials made this structure. NEP89 quenched the two films, and PET-MAD relaxed them, and then, with every mass set to 25 u, melted the middle of the stack at 5000 K, held it at 3200 K for 4.5 ps, cooled it to 1400 K in 9 ps and then to 100 K, and relaxed it. r²SCAN at 500 eV (PAW, Γ point, dipole correction) then relaxed it for up to 12 steps, towards 0.12 eV/Å. Atoms tagged 0 stayed where the potentials put them, and those tagged 2 moved as one body. The undoped stacks' and crystalline oxides' values were calculated beforehand in the DFT code, with the same PAW files. A threshold shift is the vacuum step of a blank, which is the same stack with a layer of HfO₂, less this stack's.", "check_against_measurements": "This method missed its check: for six elements, differences between mean shifts were 0.32 V off, where 0.25 was allowed and predicting no change gives 0.44. That supports a large change's direction, and not its size. The other quantities are unchecked. Measured with Al alone, in other stacks: +40 mV for each 10¹⁴/cm² (Suarez-Segovia et al., IEEE Electron Device Letters), and +0.12 V for 0.56 nm of its oxide (Zheng et al., IEEE Transactions on Electron Devices, 2022). No measured shift was compared for Pb.", "limits": "There is no silicon channel, gate metal or fixed charge, and the layer was put at the interface by hand. The potentials have no explicit long-range electrostatics. PET-MAD's energies favour large dipoles more than r²SCAN's do, so it probably exaggerates differences between layers. The slab's free faces can set its gap. The melt's height is fixed by an assumed volume for each oxide, which the added thickness mostly repeats.", "note": "This is one small glass. Its step scatters from glass to glass by 0.6 to 1.2 V, depending on the layer, so only the mean of many is a prediction. A state's shares are as the DFT code divides it among the atoms, and another division would give other shares.", "zero_of_the_shifts": "The blank only adds HfO₂ to HfO₂, which should shift nothing, yet its vacuum step lies 0.26 ± 0.05 V from that of the stack with no layer, for an unknown cause. So the zero of these shifts is unsure by about that much, and those from the blank were mostly more negative than the measured ones. This layer's mean shift is negative from the blank and positive from the stack with no layer, so the calculation doesn't show which way it moves a threshold.", "threshold_shift_of_all_cells_V": {"mean": -0.208, "standard_error": 0.081, "cells": 128, "mean_from_the_stack_with_no_layer": 0.057}, "r2SCAN": {"vacuum_step_hafnia_less_silica_eV": -1.195, "slab_gap_eV": 3.71, "highest_filled_state_shares": {"Si": 0.02, "O": 0.89, "Hf": 0.02, "Al": 0.01, "Pb": 0.07}, "lowest_empty_state_shares": {"Si": 0.02, "O": 0.36, "Hf": 0.0, "Al": 0.01, "Pb": 0.61}, "threshold_shift_V": -0.177, "largest_force_left_eV_per_angstrom": 0.449, "dopants": {"Al": {"effective_coordination_number": 4.0, "oxygen_bond_angstrom": 1.795, "share_of_its_oxygens_on_Si": 0.43, "share_of_its_oxygens_on_Hf": 0.61}, "Pb": {"effective_coordination_number": 2.42, "oxygen_bond_angstrom": 2.303, "share_of_its_oxygens_on_Si": 0.6, "share_of_its_oxygens_on_Hf": 0.2}}, "Si_O_Si_bridges": 41, "oxygens_on_one_Si": 14, "O_O_bonds": 0}, "structure_from_the_learned_potentials": {"cell_angstrom": [10.5, 10.5, 29.0], "elements": "Si Si Si O Si O Si O O O O Si Si Si Si O O Si O Si Si O O Si O Si O O Si O O Si O Si O Si Si O Si Si Si O O O O O O O O Si O O O O Si O O O O O O O O O O O O O O O O O O Hf Hf O O O O O O O O O Hf O O O O O O O O Hf O O O Hf O Hf O O Hf O Hf Hf Hf O O O Hf O O Hf Hf O O Hf O O Hf Hf O O O Hf Hf O O Hf Hf O Hf O O O O Hf Hf O O Hf O O Al O O Pb Al O O Al Al Pb O O Al O O O O O Al", "tags": "1011110001110111010111011010011010000100011100000101010010010000010101112111121121112221222121112212112211222222221122221121211112112121121212211111111111111111111", "positions_angstrom": [[4.952, 8.187, 13.818], [4.583, 10.281, 6.326], [5.359, 8.047, 10.826], [0.382, 9.606, 13.856], [9.331, 3.864, 16.522], [8.389, 4.167, 10.265], [7.96, 3.932, 8.712], [3.571, 0.845, 5.568], [2.392, 4.998, 7.83], [0.605, 6.559, 9.248], [5.771, 6.783, 9.886], [8.188, 9.072, 11.609], [2.43, 1.911, 6.085], [2.566, 9.534, 10.363], [3.426, 5.558, 14.245], [2.93, 0.58, 9.982], [4.439, 0.126, 7.929], [1.69, 5.721, 11.512], [9.932, 1.533, 7.584], [9.487, 4.233, 11.502], [9.374, 1.211, 11.534], [5.173, 7.503, 12.328], [4.771, 2.489, 9.107], [1.305, 10.432, 12.828], [4.797, 4.657, 14.175], [3.667, 1.329, 8.731], [6.35, 8.234, 14.666], [2.744, 3.464, 5.657], [8.448, 7.494, 6.883], [8.47, 8.241, 13.018], [1.211, 9.043, 9.536], [3.612, 7.319, 6.613], [3.868, 7.134, 14.448], [7.721, 10.218, 6.145], [0.664, 5.128, 5.964], [2.115, 6.365, 8.662], [6.062, 6.389, 8.352], [9.235, 2.724, 12.099], [2.249, 4.91, 6.205], [8.604, 1.15, 8.438], [9.87, 1.815, 5.981], [2.321, 0.992, 13.44], [0.584, 4.488, 11.214], [8.344, 0.107, 12.151], [9.361, 3.34, 5.643], [0.924, 1.578, 5.516], [7.606, 2.42, 8.253], [9.434, 7.773, 8.161], [8.337, 8.736, 5.843], [10.412, 8.022, 9.431], [4.711, 6.505, 7.492], [3.998, 8.708, 10.195], [7.852, 10.403, 7.757], [0.366, 0.723, 11.76], [9.651, 4.77, 6.387], [9.295, 4.494, 7.96], [2.725, 5.984, 10.204], [6.132, 10.405, 5.799], [3.072, 6.178, 5.557], [9.352, 8.479, 10.613], [4.128, 8.732, 6.027], [7.008, 7.414, 7.577], [8.808, 6.131, 6.053], [6.715, 4.896, 8.341], [2.352, 7.602, 7.623], [3.992, 3.809, 17.663], [8.712, 0.802, 5.401], [7.352, 0.472, 15.133], [2.51, 1.845, 7.712], [9.037, 1.055, 9.958], [6.718, 8.978, 10.918], [0.795, 6.991, 11.923], [8.631, 1.635, 23.525], [0.732, 6.891, 19.104], [1.704, 10.054, 19.709], [10.323, 8.663, 19.954], [0.071, 7.758, 17.515], [8.601, 3.386, 21.571], [2.559, 5.056, 15.491], [2.089, 1.865, 17.004], [0.946, 8.621, 23.599], [1.949, 1.56, 19.795], [6.739, 2.723, 18.617], [9.747, 5.454, 19.836], [4.755, 5.124, 22.055], [8.634, 8.628, 23.535], [8.598, 10.375, 21.579], [8.998, 5.472, 12.468], [5.875, 3.377, 21.759], [3.385, 1.628, 23.537], [8.604, 6.886, 21.57], [4.399, 4.996, 19.925], [0.631, 6.88, 21.77], [0.591, 2.172, 18.271], [10.298, 6.915, 14.61], [2.349, 6.149, 18.099], [3.387, 8.619, 23.525], [7.345, 6.877, 23.151], [9.754, 2.096, 19.867], [10.011, 5.132, 22.056], [3.378, 10.188, 18.51], [7.057, 5.086, 19.692], [7.34, 3.381, 23.151], [3.352, 6.857, 21.577], [5.893, 4.542, 17.862], [9.091, 9.25, 18.226], [10.011, 8.627, 22.068], [3.346, 10.38, 21.58], [3.346, 3.368, 21.571], [3.385, 5.115, 23.531], [10.012, 1.629, 22.063], [0.944, 1.63, 23.594], [0.942, 5.129, 23.589], [7.342, 10.379, 23.159], [3.257, 0.399, 16.559], [1.675, 3.868, 18.888], [0.623, 3.379, 21.773], [2.096, 10.375, 23.169], [6.196, 8.625, 23.583], [0.624, 10.376, 21.785], [3.367, 3.106, 19.516], [3.976, 6.86, 19.207], [6.19, 5.128, 23.58], [8.016, 7.774, 18.853], [8.632, 5.136, 23.522], [8.374, 3.496, 19.367], [0.423, 8.517, 15.557], [5.257, 6.404, 17.767], [4.735, 1.576, 19.968], [2.094, 6.871, 23.162], [7.071, 1.444, 16.783], [4.202, 1.584, 15.166], [4.754, 1.629, 22.061], [4.998, 8.563, 19.899], [6.192, 1.634, 23.584], [7.481, 0.017, 18.371], [6.245, 3.246, 16.024], [4.763, 8.623, 22.058], [5.395, 10.395, 19.116], [5.87, 10.378, 21.775], [5.304, 0.498, 17.211], [2.095, 3.375, 23.16], [5.877, 6.873, 21.76], [8.963, 3.94, 14.992], [4.038, 0.867, 13.543], [2.198, 9.413, 11.915], [2.682, 5.321, 12.762], [7.592, 5.504, 14.428], [5.096, 2.999, 14.63], [8.278, 4.699, 17.492], [0.331, 0.051, 18.291], [9.89, 7.012, 12.936], [2.225, 4.571, 17.148], [4.927, 3.602, 11.026], [5.041, 2.216, 12.917], [2.184, 9.379, 15.973], [8.146, 6.426, 19.864], [2.276, 8.084, 19.635], [9.087, 2.341, 17.257], [4.492, 9.708, 13.633], [0.384, 4.059, 16.938], [8.988, 9.124, 16.071], [7.734, 9.306, 14.784]]}, "structure_after_r2SCAN": {"cell_angstrom": [10.5, 10.5, 29.0], "elements": "Si Si Si O Si O Si O O O O Si Si Si Si O O Si O Si Si O O Si O Si O O Si O O Si O Si O Si Si O Si Si Si O O O O O O O O Si O O O O Si O O O O O O O O O O O O O O O O O O Hf Hf O O O O O O O O O Hf O O O O O O O O Hf O O O Hf O Hf O O Hf O Hf Hf Hf O O O Hf O O Hf Hf O O Hf O O Hf Hf O O O Hf Hf O O Hf Hf O Hf O O O O Hf Hf O O Hf O O Al O O Pb Al O O Al Al Pb O O Al O O O O O Al", "tags": "1011110001110111010111011010011010000100011100000101010010010000010101112111121121112221222121112212112211222222221122221121211112112121121212211111111111111111111", "positions_angstrom": [[4.743, 7.776, 13.859], [4.583, 10.281, 6.326], [5.266, 7.991, 10.791], [0.226, 8.878, 13.586], [9.215, 3.038, 16.141], [8.349, 4.084, 10.261], [7.96, 3.932, 8.712], [3.571, 0.845, 5.568], [2.392, 4.998, 7.83], [0.6, 6.536, 9.239], [5.738, 6.737, 9.884], [8.098, 8.971, 11.59], [2.43, 1.911, 6.085], [2.558, 9.52, 10.322], [3.338, 5.052, 14.072], [2.895, 0.571, 9.961], [4.439, 0.126, 7.929], [1.709, 5.539, 11.396], [9.932, 1.533, 7.584], [9.514, 4.135, 11.42], [9.394, 1.072, 11.512], [4.932, 7.477, 12.261], [4.771, 2.489, 9.107], [1.157, 9.999, 12.893], [4.735, 4.201, 13.991], [3.667, 1.329, 8.731], [6.17, 7.71, 14.616], [2.744, 3.464, 5.657], [8.448, 7.494, 6.883], [8.291, 8.083, 12.973], [1.155, 9.029, 9.59], [3.612, 7.319, 6.613], [3.714, 6.62, 14.339], [7.721, 10.218, 6.145], [0.664, 5.128, 5.964], [2.115, 6.365, 8.662], [6.062, 6.389, 8.352], [9.332, 2.606, 11.996], [2.249, 4.91, 6.205], [8.604, 1.15, 8.438], [9.87, 1.815, 5.981], [2.033, 0.379, 13.898], [0.585, 4.366, 11.018], [8.29, 0.011, 12.06], [9.361, 3.34, 5.643], [0.924, 1.578, 5.516], [7.606, 2.42, 8.253], [9.434, 7.773, 8.161], [8.337, 8.736, 5.843], [10.389, 7.975, 9.446], [4.711, 6.505, 7.492], [3.966, 8.69, 10.086], [7.852, 10.403, 7.757], [0.314, 0.461, 11.903], [9.651, 4.77, 6.387], [9.295, 4.494, 7.96], [2.756, 5.949, 10.148], [6.132, 10.405, 5.799], [3.072, 6.178, 5.557], [9.331, 8.304, 10.693], [4.128, 8.732, 6.027], [7.008, 7.414, 7.577], [8.808, 6.131, 6.053], [6.715, 4.896, 8.341], [2.352, 7.602, 7.623], [3.725, 3.083, 17.314], [8.712, 0.802, 5.401], [7.144, -0.056, 14.796], [2.51, 1.845, 7.712], [9.128, 0.941, 9.92], [6.632, 8.906, 10.906], [0.907, 6.817, 11.914], [8.408, 0.823, 23.151], [0.496, 6.085, 18.823], [1.524, 9.26, 19.324], [10.071, 7.873, 19.619], [-0.249, 6.924, 17.254], [8.378, 2.574, 21.196], [2.395, 4.43, 15.197], [2.08, 1.04, 16.915], [0.723, 7.809, 23.224], [1.67, 0.754, 19.506], [6.537, 2.005, 18.298], [9.519, 4.673, 19.511], [4.532, 4.311, 21.681], [8.411, 7.816, 23.16], [8.375, 9.562, 21.204], [9.051, 5.392, 12.351], [5.652, 2.565, 21.384], [3.162, 0.816, 23.163], [8.381, 6.073, 21.195], [4.188, 4.185, 19.534], [0.408, 6.068, 21.395], [0.374, 1.335, 17.883], [10.099, 6.448, 14.465], [2.086, 5.358, 17.789], [3.163, 7.806, 23.151], [7.122, 6.064, 22.777], [9.526, 1.27, 19.464], [9.788, 4.32, 21.682], [3.193, 9.373, 18.161], [6.85, 4.335, 19.324], [7.116, 2.569, 22.777], [3.129, 6.045, 21.203], [5.601, 3.814, 17.6], [8.774, 8.552, 18.037], [9.788, 7.814, 21.694], [3.122, 9.568, 21.206], [3.123, 2.556, 21.197], [3.161, 4.302, 23.157], [9.788, 0.817, 21.689], [0.721, 0.817, 23.219], [0.718, 4.317, 23.215], [7.119, 9.566, 22.785], [3.179, -0.37, 16.174], [1.379, 3.085, 18.558], [0.4, 2.567, 21.398], [1.873, 9.563, 22.794], [5.972, 7.812, 23.208], [0.401, 9.564, 21.411], [3.073, 2.27, 19.122], [3.721, 6.081, 18.865], [5.967, 4.316, 23.206], [7.68, 7.05, 18.546], [8.408, 4.324, 23.148], [8.192, 2.749, 19.017], [0.207, 7.961, 15.56], [5.012, 5.673, 17.431], [4.508, 0.793, 19.591], [1.871, 6.059, 22.788], [6.795, 0.785, 16.497], [4.107, 1.177, 15.068], [4.531, 0.816, 21.687], [4.764, 7.752, 19.561], [5.969, 0.822, 23.21], [7.23, -0.657, 18.154], [6.118, 2.667, 15.818], [4.539, 7.81, 21.684], [5.172, 9.586, 18.8], [5.647, 9.566, 21.4], [5.144, -0.351, 16.872], [1.872, 2.563, 22.786], [5.654, 6.061, 21.386], [8.798, 3.282, 14.644], [3.768, 0.424, 13.499], [2.334, 9.405, 11.916], [2.707, 4.907, 12.533], [7.918, 5.282, 14.484], [4.97, 2.537, 14.432], [8.34, 3.929, 17.213], [0.134, -0.8, 17.862], [9.936, 7.002, 12.814], [2.017, 3.802, 16.802], [4.947, 3.423, 11.096], [4.698, 1.741, 12.726], [2.002, 8.584, 15.819], [7.925, 5.669, 19.494], [2.032, 7.292, 19.319], [8.892, 1.523, 16.836], [4.183, 9.284, 14.039], [0.314, 3.07, 16.434], [8.75, 8.604, 15.919], [7.546, 8.779, 14.603]]}, "run_times": ["melt and quench of 2 cells with the learned potential PET-MAD, 64 runs (163 atoms): 2,264 to 5,360 s each on 4 vCPUs (AMD EPYC, Intel Xeon).", "r²SCAN relaxation, 128 runs (163 atoms): 98 to 851 s each on 16 vCPUs (AMD EPYC, Intel Xeon).", "HSE06 single point, 4 runs (163 atoms): 408 to 839 s each on 16 vCPUs (AMD EPYC, Intel Xeon)."]}